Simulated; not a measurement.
{"material": "amorphous Fe₇₇B₁₂Zr₁₁", "nominal_atomic_percent": {"B": 12.0, "Fe": 77.0, "Zr": 11.0}, "how_its_cells_were_made": "The learned potential PET-OMat-S 1.0 cooled 4 melts of about 100 atoms (starting temperature 2900 to 3300 K) at 80 to 90 K/ps, with its pressure corrected to DFT's, to 45% of their starting temperature, and then to 300 K in a few ps. VASP, in r²SCAN at one k-point, with collinear spin from a ferromagnetic start, then relaxed each glass's atoms and volume at 0 K. So fast a quench leaves more disorder than a real glass has, and the composition may really crystallise or unmix.", "cell": "Number 3 of 4. One cell's values scatter about the glass's.", "atoms_in_the_cell": {"B": 12, "Fe": 77, "Zr": 11}, "structure": {"method": "A learned potential's quench, relaxed in r²SCAN by VASP.", "cubic_cell_side_angstrom": 10.714, "positions_angstrom": {"B": [[4.67, 1.42, 5.52], [2.82, 4.06, 9.45], [6.32, 1.95, 8.1], [9.8, 8.61, 10.19], [6.14, 1.58, 4.59], [7.71, 5.85, 7.96], [10.52, 0.34, 7.76], [8.62, 2.46, 2.66], [7.99, 1.61, 1.12], [4.62, 5.41, 2.37], [7.37, 4.41, 0.0], [0.16, 3.47, 7.23]], "Fe": [[9.0, 4.73, 9.51], [5.26, 7.37, 3.07], [7.07, 10.54, 8.45], [3.25, 5.18, 7.77], [0.73, 5.12, 8.84], [0.75, 9.28, 9.2], [0.67, 1.19, 0.35], [1.28, 4.85, 6.12], [3.51, 7.38, 6.65], [5.23, 10.48, 4.22], [3.34, 3.06, 6.05], [8.8, 6.5, 0.75], [6.66, 5.72, 1.61], [6.68, 0.81, 6.34], [5.91, 7.49, 5.34], [4.57, 3.12, 8.31], [6.27, 5.24, 3.88], [7.64, 9.34, 5.64], [1.96, 7.24, 8.48], [2.79, 8.23, 10.59], [8.88, 4.84, 2.86], [10.04, 8.41, 5.24], [4.91, 1.6, 0.94], [6.63, 1.09, 2.53], [5.7, 5.65, 7.07], [1.34, 9.31, 3.52], [0.24, 5.22, 1.17], [7.82, 8.66, 9.88], [0.43, 0.76, 4.15], [7.08, 9.46, 3.14], [3.4, 1.03, 7.36], [1.36, 3.45, 0.08], [2.63, 4.31, 2.03], [1.97, 3.03, 8.03], [6.78, 6.36, 9.84], [7.06, 2.24, 10.07], [0.49, 7.2, 10.61], [8.19, 0.84, 4.26], [8.95, 8.97, 1.35], [5.83, 3.17, 6.21], [6.87, 10.54, 0.49], [6.71, 8.07, 1.18], [1.91, 2.99, 4.21], [9.5, 9.64, 3.49], [1.45, 0.84, 8.79], [3.53, 8.63, 4.46], [2.88, 0.64, 4.8], [9.89, 5.99, 4.92], [9.73, 0.79, 2.06], [0.96, 1.7, 6.38], [9.33, 7.03, 8.83], [5.0, 0.7, 9.28], [3.2, 9.44, 8.58], [5.33, 8.97, 9.86], [1.45, 7.18, 4.88], [2.82, 10.57, 10.59], [0.2, 3.03, 2.34], [0.16, 7.05, 7.01], [9.55, 4.97, 7.2], [6.79, 4.07, 8.55], [4.66, 6.92, 0.68], [4.43, 6.96, 8.95], [6.93, 3.4, 1.77], [2.51, 5.81, 10.47], [3.18, 2.1, 10.09], [10.38, 7.26, 2.77], [7.7, 4.92, 5.73], [8.34, 7.12, 6.41], [7.99, 7.21, 3.62], [9.6, 0.11, 5.96], [10.45, 2.81, 9.17], [0.68, 9.48, 1.03], [9.22, 3.21, 0.64], [6.73, 7.9, 7.89], [0.89, 5.1, 3.55], [9.28, 9.18, 7.71], [7.32, 3.12, 4.17]], "Zr": [[4.86, 4.25, 0.07], [9.94, 3.18, 4.82], [9.3, 0.37, 9.99], [4.46, 9.66, 1.81], [1.49, 9.58, 6.45], [3.67, 5.5, 4.73], [2.4, 7.07, 2.26], [2.3, 1.24, 2.16], [4.94, 9.67, 6.73], [4.64, 2.95, 3.35], [8.62, 2.22, 7.38]]}}, "density": {"method": "The volume that VASP's r²SCAN gave after the learned potential's quench.", "known_error": "Against 31 measured amorphous metals it was 3% high on average, and its root-mean-square error in a change was 9%.", "g_per_cm3": 7.33}}